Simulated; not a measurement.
{"material": "amorphous Al₀.₇Zr₀.₃O₁.₆₅ on 4H-SiC", "family": "amorphous insulators on GaN and silicon carbide", "design": {"channel": "4H-SiC", "host": "Al", "guest": "Zr", "share": 0.3, "nitrogen": 0}, "what": "one cell of amorphous Al₀.₇Zr₀.₃O₁.₆₅", "formula": "Al30Zr13O71", "method": "Quenched from the melt with the learned potential PET-MAD, which also gave the vibrations, and relaxed with its cell in r²SCAN (our DFT code). The gap with vibrations is from one snapshot, so its difference from the gap at rest is noisy. A gap is at Γ. It passes over one filled level for every 20 anions, and up to as many empty ones that are spread over fewer than ten atoms. The optical permittivity is from r²SCAN in VASP.", "check_against_measurements": {"summary": "Barriers for holes were compared with 18 photoemission values from three groups, mostly of simple oxides on GaN. A change of insulator within one group's values was 0.63 eV off, against 1.03 eV for predicting no change, but among the metal oxides alone it was hardly better than predicting no change. Barriers for electrons failed the same check (1.6 eV off, no better than no change), and oxynitrides, the interface's own dipole and the other properties are unchecked.", "properties": {"barrier for holes": {"bar": "missed, with an error in a change of 0.63 eV, where 0.5 was allowed and predicting no change gives 1.03", "least_change_taken_as_resolved": "0.65 eV"}}, "failed": {"barrier for electrons": "an error in a change of 1.63 eV, against a bar of 0.50 and 1.60 for predicting no change"}}, "known_limit": "Against 12 measured cases on GaN and SiC, ten of this method's conduction edges were within about 0.8 eV, as often high as low. MgO's was about 3 eV too low, and that of an oxide of Al and Ti 1.5 eV too high. So a change in the barrier for electrons between insulators was no better than predicting none.", "caveats": ["By our own rule, a cell is partly crystallised if its cations' strongest Bragg peak is over half a perfect crystal's. Glassy ones have 0.15 to 0.4 of it, and some lie between.", "The hybrid's gaps of these glasses can miss those of real films by about 2 eV either way. Silica's is 9.9 eV against a measured 8.9 (Afanas'ev and Stesmans, 2000), and MgO's barriers on GaN are 2.3 eV for holes and 0.1 for electrons, against a measured 1.2 and 2.8 (Supardan and colleagues, 2019)."], "quench_ps": 13.8, "partly_crystallised": false, "density_g_cm3": 3.699, "optical_permittivity_zz": 3.208, "gap_ev": {"r2scan": 4.676, "hse06": 5.732, "dielectric_dependent_pbe0": 7.081, "dielectric_dependent_pbe0_with_vibrations": 6.901}, "cations": {"Al": {"anions_around": 4.467, "median_bond_angstrom": 1.806}, "Zr": {"anions_around": 6.308, "median_bond_angstrom": 2.132}}, "largest_force_left_ev_angstrom": 0.055, "structure_from_learned_potential": {"lattice_angstrom": [[11.24, 0.0, 0.0], [0.0, 11.24, 0.0], [0.0, 0.0, 11.24]], "sites_fractional": [["Al", 0.9579, 0.8275, 0.767], ["O", 0.4323, 0.669, 0.765], ["O", 0.0871, 0.3049, 0.711], ["O", 0.7901, 0.5278, 0.1323], ["O", 0.4846, 0.7857, 0.449], ["O", 0.1645, 0.1061, 0.8696], ["Al", 0.2025, 0.1541, 0.3835], ["Al", 0.7286, 0.2285, 0.0356], ["O", 0.2889, 0.1471, 0.0633], ["Zr", 0.5649, 0.6336, 0.4285], ["O", 0.195, 0.564, 0.6672], ["O", 0.0626, 0.4092, 0.4929], ["Zr", 0.0954, 0.1167, 0.69], ["Zr", 0.5432, 0.5783, 0.8757], ["O", 0.516, 0.9877, 0.8885], ["O", 0.6479, 0.783, 0.8103], ["O", 0.9716, 0.4989, 0.9407], ["Zr", 0.9023, 0.352, 0.5655], ["O", 0.7862, 0.3473, 0.9372], ["O", 0.6551, 0.4407, 0.3021], ["Al", 0.4761, 0.16, 0.3007], ["Al", 0.4803, 0.3638, 0.0994], ["O", 0.421, 0.5702, 0.3223], ["O", 0.8776, 0.5334, 0.5089], ["Al", 0.7363, 0.0518, 0.3566], ["Al", 0.64, 0.5442, 0.1872], ["O", 0.7148, 0.7263, 0.5072], ["O", 0.4725, 0.8224, 0.2134], ["O", 0.5513, 0.5068, 0.0683], ["O", 0.3064, 0.6746, 0.1317], ["O", 0.9386, 0.1675, 0.825], ["O", 0.4626, 0.3076, 0.247], ["O", 0.2011, 0.6129, 0.9354], ["O", 0.346, 0.3638, 0.7156], ["Al", 0.6309, 0.8206, 0.2039], ["Al", 0.4044, 0.8908, 0.3634], ["O", 0.3134, 0.0647, 0.6949], ["O", 0.3895, 0.4815, 0.9201], ["O", 0.6151, 0.1561, 0.3716], ["Al", 0.3012, 0.5491, 0.036], ["Al", 0.9319, 0.0393, 0.4823], ["O", 0.1527, 0.2839, 0.3043], ["Zr", 0.3083, 0.3941, 0.3115], ["O", 0.0638, 0.7281, 0.8124], ["O", 0.3549, 0.1985, 0.3958], ["O", 0.6851, 0.9475, 0.2618], ["Al", 0.4914, 0.2873, 0.7418], ["Al", 0.3578, 0.9173, 0.6384], ["O", 0.9533, 0.4042, 0.2671], ["O", 0.5792, 0.2557, 0.0529], ["Al", 0.3913, 0.7978, 0.0826], ["Al", 0.852, 0.6833, 0.1562], ["Al", 0.7961, 0.3801, 0.271], ["Zr", 0.339, 0.0462, 0.8915], ["O", 0.3335, 0.8716, 0.8087], ["Al", 0.4937, 0.8296, 0.824], ["O", 0.8658, 0.8689, 0.8893], ["O", 0.5841, 0.428, 0.7847], ["Al", 0.6403, 0.0722, 0.8503], ["Al", 0.8653, 0.0282, 0.8424], ["Al", 0.7212, 0.3416, 0.7765], ["O", 0.5139, 0.8895, 0.6669], ["Al", 0.7528, 0.7661, 0.9289], ["O", 0.304, 0.9241, 0.0513], ["O", 0.2374, 0.8129, 0.6102], ["O", 0.2586, 0.8034, 0.358], ["O", 0.7569, 0.0912, 0.9581], ["O", 0.3249, 0.4211, 0.1218], ["O", 0.173, 0.342, 0.9289], ["O", 0.3706, 0.9886, 0.4921], ["O", 0.8072, 0.2573, 0.1703], ["O", 0.0307, 0.7129, 0.4827], ["O", 0.1861, 0.5529, 0.3086], ["O", 0.1585, 0.0622, 0.2634], ["O", 0.9573, 0.7015, 0.0481], ["O", 0.5702, 0.4864, 0.5261], ["Al", 0.0474, 0.6389, 0.9437], ["O", 0.7229, 0.3095, 0.6192], ["Zr", 0.2098, 0.4041, 0.6017], ["Zr", 0.9892, 0.3314, 0.8608], ["Zr", 0.691, 0.8678, 0.6274], ["O", 0.905, 0.6644, 0.2975], ["O", 0.8619, 0.7777, 0.6579], ["O", 0.801, 0.3134, 0.4164], ["Zr", 0.0164, 0.548, 0.3735], ["O", 0.4906, 0.2268, 0.5923], ["O", 0.3285, 0.4192, 0.4792], ["O", 0.9936, 0.9746, 0.7388], ["O", 0.738, 0.0041, 0.7449], ["O", 0.8711, 0.4022, 0.7412], ["O", 0.0692, 0.9651, 0.4949], ["O", 0.0239, 0.2161, 0.061], ["Al", 0.2983, 0.6626, 0.2898], ["Al", 0.3622, 0.1408, 0.5527], ["O", 0.401, 0.2231, 0.8694], ["O", 0.406, 0.0254, 0.2592], ["Zr", 0.9896, 0.2235, 0.2324], ["O", 0.4844, 0.7464, 0.97], ["Al", 0.8709, 0.6893, 0.5262], ["O", 0.7328, 0.7751, 0.0871], ["Al", 0.8203, 0.4974, 0.9806], ["Al", 0.1625, 0.2006, 0.9962], ["Zr", 0.621, 0.3268, 0.4797], ["Al", 0.143, 0.8253, 0.4805], ["O", 0.2004, 0.1826, 0.5415], ["O", 0.7343, 0.605, 0.9101], ["O", 0.9569, 0.1679, 0.5696], ["O", 0.7813, 0.9827, 0.4978], ["Al", 0.3137, 0.3554, 0.8658], ["O", 0.6495, 0.6759, 0.2677], ["O", 0.624, 0.2152, 0.7992], ["Zr", 0.2478, 0.697, 0.7606], ["Al", 0.2786, 0.0306, 0.1662], ["O", 0.8957, 0.0957, 0.3346]]}, "structure_after_r2scan": {"lattice_angstrom": [[11.013, -0.176, 0.202], [-0.176, 11.107, 0.111], [0.202, 0.111, 11.5]], "sites_fractional": [["Al", 0.9717, 0.8391, 0.7645], ["O", 0.434, 0.6605, 0.7737], ["O", 0.1007, 0.311, 0.7161], ["O", 0.7766, 0.5199, 0.1374], ["O", 0.5008, 0.7909, 0.4417], ["O", 0.1574, 0.0826, 0.8743], ["Al", 0.1854, 0.1098, 0.3894], ["Al", 0.7137, 0.2401, 0.0364], ["O", 0.2865, 0.1419, 0.0539], ["Zr", 0.5929, 0.6469, 0.4369], ["O", 0.1888, 0.5661, 0.6627], ["O", 0.07, 0.4169, 0.4886], ["Zr", 0.1071, 0.1221, 0.6968], ["Zr", 0.539, 0.5716, 0.8896], ["O", 0.514, 0.9841, 0.8819], ["O", 0.6605, 0.7909, 0.8179], ["O", 0.9726, 0.4929, 0.9414], ["Zr", 0.9027, 0.3515, 0.551], ["O", 0.7816, 0.3526, 0.9316], ["O", 0.6501, 0.4526, 0.3181], ["Al", 0.4783, 0.1623, 0.3026], ["Al", 0.4569, 0.3626, 0.0927], ["O", 0.4572, 0.5849, 0.3058], ["O", 0.879, 0.5418, 0.4949], ["Al", 0.7323, 0.053, 0.377], ["Al", 0.588, 0.5513, 0.2142], ["O", 0.7324, 0.7376, 0.5164], ["O", 0.4764, 0.8146, 0.2085], ["O", 0.5363, 0.5095, 0.0798], ["O", 0.3043, 0.6668, 0.1341], ["O", 0.9498, 0.1601, 0.8321], ["O", 0.4543, 0.3069, 0.242], ["O", 0.196, 0.6068, 0.9406], ["O", 0.3466, 0.3823, 0.7192], ["Al", 0.6363, 0.8309, 0.2052], ["Al", 0.4155, 0.8929, 0.3602], ["O", 0.312, 0.0603, 0.6908], ["O", 0.3828, 0.4568, 0.9425], ["O", 0.6116, 0.1611, 0.3821], ["Al", 0.2852, 0.5393, 0.0454], ["Al", 0.9391, 0.0427, 0.4961], ["O", 0.1293, 0.2477, 0.3209], ["Zr", 0.284, 0.3638, 0.3146], ["O", 0.0712, 0.7373, 0.8193], ["O", 0.3428, 0.1836, 0.3893], ["O", 0.6841, 0.949, 0.2822], ["Al", 0.4875, 0.2955, 0.7339], ["Al", 0.363, 0.9156, 0.6377], ["O", 0.9569, 0.417, 0.2591], ["O", 0.56, 0.2593, 0.0416], ["Al", 0.396, 0.7909, 0.0815], ["Al", 0.826, 0.6803, 0.1582], ["Al", 0.7909, 0.4026, 0.2584], ["Zr", 0.336, 0.0386, 0.889], ["O", 0.3337, 0.8648, 0.8045], ["Al", 0.4972, 0.8245, 0.8257], ["O", 0.883, 0.8844, 0.888], ["O", 0.5815, 0.4342, 0.7837], ["Al", 0.6338, 0.0823, 0.8483], ["Al", 0.8527, 0.0375, 0.8642], ["Al", 0.7199, 0.3534, 0.7684], ["O", 0.5202, 0.882, 0.6676], ["Al", 0.7699, 0.7637, 0.9342], ["O", 0.3173, 0.9194, 0.0474], ["O", 0.2398, 0.811, 0.6074], ["O", 0.2732, 0.7953, 0.3611], ["O", 0.7411, 0.1011, 0.9625], ["O", 0.2978, 0.4132, 0.1376], ["O", 0.1607, 0.3227, 0.932], ["O", 0.378, 0.9861, 0.4915], ["O", 0.7894, 0.2699, 0.1685], ["O", 0.031, 0.7277, 0.4765], ["O", 0.201, 0.5465, 0.3193], ["O", 0.1843, 0.027, 0.262], ["O", 0.9084, 0.6879, 0.0148], ["O", 0.5667, 0.5015, 0.5336], ["Al", 0.0404, 0.6395, 0.9408], ["O", 0.7184, 0.3286, 0.6106], ["Zr", 0.2177, 0.4078, 0.5942], ["Zr", 0.9857, 0.3355, 0.8526], ["Zr", 0.7024, 0.8691, 0.6467], ["O", 0.9385, 0.6713, 0.2583], ["O", 0.8695, 0.7644, 0.6774], ["O", 0.8048, 0.3207, 0.4045], ["Zr", 0.0203, 0.5613, 0.3623], ["O", 0.4832, 0.2372, 0.5877], ["O", 0.339, 0.4134, 0.4646], ["O", 0.0092, 0.9701, 0.6884], ["O", 0.7436, 0.0145, 0.7547], ["O", 0.8769, 0.4008, 0.7292], ["O", 0.0914, 0.985, 0.4683], ["O", 0.0147, 0.1849, 0.0825], ["Al", 0.3177, 0.6573, 0.2895], ["Al", 0.3602, 0.1409, 0.5468], ["O", 0.3924, 0.2168, 0.8519], ["O", 0.4287, 0.0239, 0.2499], ["Zr", 0.9663, 0.2282, 0.2402], ["O", 0.4833, 0.7401, 0.9671], ["Al", 0.8832, 0.6906, 0.543], ["O", 0.7277, 0.794, 0.0822], ["Al", 0.8176, 0.5034, 0.988], ["Al", 0.146, 0.1771, 0.9994], ["Zr", 0.616, 0.3415, 0.4766], ["Al", 0.1567, 0.8321, 0.4744], ["O", 0.2039, 0.1887, 0.5481], ["O", 0.7234, 0.601, 0.9146], ["O", 0.9611, 0.1761, 0.573], ["O", 0.7834, 0.9872, 0.515], ["Al", 0.3029, 0.3466, 0.8627], ["O", 0.6775, 0.6835, 0.2628], ["O", 0.6219, 0.2212, 0.7859], ["Zr", 0.2506, 0.6924, 0.7585], ["Al", 0.2981, 0.0256, 0.1597], ["O", 0.8935, 0.095, 0.3496]]}, "run_times": ["r²SCAN and HSE06 on the channel's crystal in our DFT code (8 atoms): 8 s on 16 vCPUs (Intel Xeon).", "melt, quench and vibrations of the glass with PET-MAD, 6 runs (114 atoms): 2,028 to 2,134 s each on 4 vCPUs (AMD EPYC).", "r²SCAN relaxation of the glass in our DFT code, 6 runs (114 atoms): 77 to 222 s each on 16 vCPUs (AMD EPYC, Intel Xeon).", "levels of the glass in our DFT code, once with HSE06 and twice with dielectric-dependent PBE0, 6 runs (114 atoms): 200 to 488 s each on 16 vCPUs (AMD EPYC, Intel Xeon).", "melt and quench of the insulator on the channel with PET-MAD, 10 runs (286 atoms): 795 to 2,167 s each on 16 vCPUs (AMD EPYC, Intel Xeon).", "r²SCAN relaxation of the stack in our DFT code, 10 runs (382 atoms): 193 to 562 s each on 16 vCPUs (AMD EPYC, Intel Xeon)."]}